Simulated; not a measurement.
{"formula": "LaTe3", "space_group": "Cmcm", "property": "sound speeds, the Debye temperature, and rough estimates of the thermal conductivity", "method": {"name": "Christoffel's equation for sound, starting from the crystal as relaxed in BLYP", "program": "dft", "in_general": "The elastic constants, from strained cells in the ground state's own method, give the speeds and the Debye temperature. Cahill's model gives the conductivity of a glass, and Slack's formula a rough one for the crystal, with no scattering calculated and the anharmonicity guessed from Poisson's ratio. In our test on 51 measured crystals, with r²SCAN's elastic constants, Slack's was typically off by a factor of 2.6, either way. The ground state's own program gives the stresses. Our own scripts fit the elastic constants to them, and apply the published formulas."}, "caution": "Some of these results are doubtful; see the notes after them.", "structure": {"cell": {"a": 4.545, "b": 39.731, "c": 4.537}, "sites": [["La", "4c", 0, 0.1947, 0.25], ["Te", "4c", 0, 0.2815, 0.25], ["Te", "4c", 0, 0.6267, 0.25], ["Te", "4c", 0, 0.8736, 0.25]], "relaxed_in": "BLYP", "starting_structure": "a calculated one from the Materials Project"}, "values": {"longitudinal_sound_speed_of_a_polycrystal_in_km/s": null, "shear_sound_speed_of_a_polycrystal_in_km/s": null, "Debye_mean_of_the_sound_speeds_in_km/s": null, "highest_sound_speed_in_any_direction_in_km/s": null, "lowest_sound_speed_in_any_direction_in_km/s": null, "acoustic_impedance_of_a_polycrystal_in_MRayl": null, "Debye_temperature_from_the_elastic_constants_in_K": null, "least_lattice_thermal_conductivity_at_300_K_by_Cahill's_model_in_W/(m_K)": null, "lattice_thermal_conductivity_at_300_K_by_Slack's_formula_in_W/(m_K)": null}, "notes_on_the_results": {"notes": ["Sound, from the elastic constants by the DFT code's BLYP: there are no speeds to give.", "Elastic constants in GPa (atoms relaxed under strains of about 2%, x along a and y in the plane of a and b): C₁₁ = 51.2, C₁₂ = 0.1, C₁₃ = 25.3, C₂₂ = 0.1, C₂₃ = 0.1, C₃₃ = 51.2, C₄₄ = −0.1, C₅₅ = 23.6, C₆₆ = 0.0.", "No moduli are given, since the strain ε₆ costs too little to tell whether the crystal is mechanically stable.", "A strain moves atoms by up to 0.16 Å, so a constant may depend on the strain's size."], "on_the_method": {"caveats": ["Its layers, chains or molecules are all but unbound in this functional, so its volume probably depends on where the relaxation stopped."]}}, "run_times": {"this_calculation": ["BLYP relaxation in a fixed cell for the elastic constants, 7 runs (8 atoms, 15×15×15 k-mesh, cell with vacuum): from 2.2 min (3 steps) to 8.7 min (5 steps) on 16 vCPUs, summing to 40 min.", "BLYP single point for the elastic constants (8 atoms, 15×15×15 k-mesh, cell with vacuum): 54 s on 16 vCPUs (AMD EPYC).", "Together these used 11 vCPU-hours."]}}